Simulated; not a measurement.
{"material": "amorphous Ga₀.₆Zr₀.₄O₁.₇ on 4H-SiC", "family": "amorphous insulators on GaN and silicon carbide", "design": {"channel": "4H-SiC", "host": "Ga", "guest": "Zr", "share": 0.4, "nitrogen": 0}, "what": "one cell of amorphous Ga₀.₆Zr₀.₄O₁.₇", "formula": "Ga24Zr16O68", "method": "Quenched from the melt with the learned potential PET-MAD, which also gave the vibrations, and relaxed with its cell in r²SCAN (our DFT code). The gap with vibrations is from one snapshot, so its difference from the gap at rest is noisy. A gap is at Γ. It passes over one filled level for every 20 anions, and up to as many empty ones that are spread over fewer than ten atoms. The optical permittivity is from r²SCAN in VASP.", "check_against_measurements": {"summary": "Barriers for holes were compared with 18 photoemission values from three groups, mostly of simple oxides on GaN. A change of insulator within one group's values was 0.63 eV off, against 1.03 eV for predicting no change, but among the metal oxides alone it was hardly better than predicting no change. Barriers for electrons failed the same check (1.6 eV off, no better than no change), and oxynitrides, the interface's own dipole and the other properties are unchecked.", "properties": {"barrier for holes": {"bar": "missed, with an error in a change of 0.63 eV, where 0.5 was allowed and predicting no change gives 1.03", "least_change_taken_as_resolved": "0.65 eV"}}, "failed": {"barrier for electrons": "an error in a change of 1.63 eV, against a bar of 0.50 and 1.60 for predicting no change"}}, "known_limit": "Against 12 measured cases on GaN and SiC, ten of this method's conduction edges were within about 0.8 eV, as often high as low. MgO's was about 3 eV too low, and that of an oxide of Al and Ti 1.5 eV too high. So a change in the barrier for electrons between insulators was no better than predicting none.", "caveats": ["By our own rule, a cell is partly crystallised if its cations' strongest Bragg peak is over half a perfect crystal's. Glassy ones have 0.15 to 0.4 of it, and some lie between.", "The hybrid's gaps of these glasses can miss those of real films by about 2 eV either way. Silica's is 9.9 eV against a measured 8.9 (Afanas'ev and Stesmans, 2000), and MgO's barriers on GaN are 2.3 eV for holes and 0.1 for electrons, against a measured 1.2 and 2.8 (Supardan and colleagues, 2019)."], "quench_ps": 14.4, "partly_crystallised": false, "density_g_cm3": 4.888, "optical_permittivity_zz": 3.655, "gap_ev": {"r2scan": 3.669, "hse06": 4.76, "dielectric_dependent_pbe0": 5.732, "dielectric_dependent_pbe0_with_vibrations": 5.444}, "cations": {"Ga": {"anions_around": 4.417, "median_bond_angstrom": 1.874}, "Zr": {"anions_around": 6.562, "median_bond_angstrom": 2.146}}, "largest_force_left_ev_angstrom": 0.029, "structure_from_learned_potential": {"lattice_angstrom": [[11.302, 0.0, 0.0], [0.0, 11.302, 0.0], [0.0, 0.0, 11.302]], "sites_fractional": [["O", 0.0578, 0.2687, 0.3109], ["O", 0.4112, 0.2985, 0.5792], ["Ga", 0.5543, 0.9812, 0.7899], ["O", 0.7943, 0.2161, 0.7056], ["O", 0.5083, 0.6742, 0.4212], ["O", 0.2087, 0.2315, 0.6832], ["O", 0.4633, 0.9331, 0.929], ["O", 0.8795, 0.9401, 0.1686], ["O", 0.3673, 0.8917, 0.3419], ["Ga", 0.5475, 0.748, 0.5614], ["O", 0.853, 0.4014, 0.824], ["Zr", 0.8855, 0.5229, 0.1933], ["O", 0.7674, 0.5644, 0.0682], ["Zr", 0.5978, 0.5179, 0.0623], ["O", 0.4045, 0.1699, 0.3534], ["Zr", 0.1302, 0.1109, 0.9005], ["O", 0.5353, 0.1321, 0.8634], ["Zr", 0.9136, 0.5609, 0.7668], ["Zr", 0.6195, 0.5197, 0.3592], ["O", 0.8287, 0.1871, 0.3308], ["O", 0.7177, 0.016, 0.7205], ["O", 0.9648, 0.6748, 0.2276], ["Zr", 0.6905, 0.323, 0.8376], ["Ga", 0.3684, 0.3166, 0.4252], ["Zr", 0.4945, 0.4468, 0.6605], ["Ga", 0.7539, 0.9427, 0.067], ["O", 0.05, 0.5299, 0.4135], ["O", 0.2546, 0.7582, 0.7744], ["Zr", 0.4711, 0.0264, 0.4648], ["O", 0.5909, 0.9335, 0.3534], ["Ga", 0.6007, 0.6574, 0.8057], ["Ga", 0.3451, 0.1904, 0.2034], ["Zr", 0.0907, 0.7023, 0.3435], ["Ga", 0.4234, 0.0838, 0.9857], ["Ga", 0.1604, 0.0951, 0.6038], ["O", 0.9367, 0.3218, 0.5394], ["O", 0.3977, 0.4735, 0.0633], ["O", 0.7681, 0.6751, 0.804], ["O", 0.3222, 0.0433, 0.1274], ["Ga", 0.2898, 0.899, 0.1955], ["O", 0.0206, 0.0844, 0.5175], ["O", 0.1375, 0.8499, 0.1901], ["Zr", 0.7434, 0.0381, 0.3273], ["Ga", 0.0305, 0.9447, 0.1099], ["O", 0.4436, 0.87, 0.5561], ["O", 0.397, 0.3488, 0.8303], ["O", 0.6328, 0.8418, 0.1117], ["Ga", 0.9427, 0.3013, 0.7109], ["Ga", 0.307, 0.6612, 0.6595], ["O", 0.2349, 0.576, 0.2841], ["Ga", 0.7984, 0.7631, 0.431], ["O", 0.0095, 0.6918, 0.827], ["O", 0.4842, 0.6445, 0.676], ["Ga", 0.8296, 0.0951, 0.8341], ["O", 0.8107, 0.4862, 0.3582], ["O", 0.9539, 0.7404, 0.4603], ["O", 0.6011, 0.8257, 0.7714], ["O", 0.4296, 0.2281, 0.068], ["Zr", 0.0667, 0.2867, 0.1312], ["Ga", 0.3379, 0.3447, 0.9846], ["O", 0.2893, 0.0322, 0.5283], ["O", 0.6252, 0.3524, 0.0004], ["O", 0.1412, 0.0048, 0.7377], ["O", 0.602, 0.4721, 0.5269], ["O", 0.8863, 0.3303, 0.1193], ["O", 0.0566, 0.109, 0.0773], ["Ga", 0.6645, 0.1501, 0.6237], ["Ga", 0.1469, 0.429, 0.3238], ["O", 0.8396, 0.9307, 0.4283], ["O", 0.982, 0.1698, 0.8132], ["O", 0.7094, 0.7788, 0.5719], ["O", 0.6394, 0.1167, 0.468], ["O", 0.2499, 0.3241, 0.2128], ["Ga", 0.9868, 0.9105, 0.5057], ["O", 0.7043, 0.6962, 0.3202], ["Ga", 0.9143, 0.4781, 0.4848], ["Ga", 0.5035, 0.8055, 0.0145], ["O", 0.5045, 0.0676, 0.6481], ["Ga", 0.9611, 0.209, 0.4233], ["O", 0.0566, 0.4613, 0.1718], ["Ga", 0.3676, 0.5125, 0.2189], ["O", 0.5372, 0.6608, 0.9547], ["O", 0.2417, 0.7135, 0.5228], ["O", 0.2155, 0.3623, 0.4631], ["O", 0.123, 0.8787, 0.4209], ["Zr", 0.7864, 0.8392, 0.7356], ["O", 0.6091, 0.4883, 0.8019], ["O", 0.7675, 0.1929, 0.9482], ["Zr", 0.5319, 0.7803, 0.2769], ["O", 0.6537, 0.4023, 0.2131], ["O", 0.4456, 0.4302, 0.3408], ["O", 0.952, 0.8749, 0.6681], ["O", 0.8623, 0.5651, 0.6064], ["Zr", 0.7281, 0.2594, 0.1208], ["O", 0.6903, 0.0823, 0.1532], ["O", 0.4007, 0.7912, 0.1403], ["Ga", 0.1913, 0.3893, 0.6261], ["O", 0.309, 0.4989, 0.6593], ["O", 0.0879, 0.9299, 0.9497], ["Ga", 0.2775, 0.8666, 0.4849], ["O", 0.0545, 0.4289, 0.7096], ["O", 0.8105, 0.9425, 0.9098], ["O", 0.3062, 0.1101, 0.8702], ["Zr", 0.1035, 0.8366, 0.7961], ["O", 0.5843, 0.2823, 0.6974], ["O", 0.5224, 0.6008, 0.2082], ["Zr", 0.3997, 0.2002, 0.7371], ["O", 0.1803, 0.2838, 0.9806]]}, "structure_after_r2scan": {"lattice_angstrom": [[11.207, 0.128, 0.145], [0.128, 11.385, -0.026], [0.145, -0.026, 11.241]], "sites_fractional": [["O", 0.0559, 0.2741, 0.3131], ["O", 0.4086, 0.2975, 0.5796], ["Ga", 0.5616, 0.9786, 0.7882], ["O", 0.7934, 0.2072, 0.7055], ["O", 0.5158, 0.6781, 0.4248], ["O", 0.206, 0.2285, 0.6863], ["O", 0.4753, 0.937, 0.932], ["O", 0.8784, 0.9493, 0.1677], ["O", 0.3718, 0.8937, 0.3416], ["Ga", 0.5508, 0.7509, 0.5681], ["O", 0.8378, 0.3982, 0.8187], ["Zr", 0.8825, 0.5304, 0.1952], ["O", 0.7748, 0.567, 0.0591], ["Zr", 0.6047, 0.5193, 0.0604], ["O", 0.4106, 0.1712, 0.3521], ["Zr", 0.1323, 0.1143, 0.8987], ["O", 0.5411, 0.1349, 0.8606], ["Zr", 0.9081, 0.5568, 0.7737], ["Zr", 0.6222, 0.5224, 0.3631], ["O", 0.8288, 0.187, 0.3238], ["O", 0.7204, 0.0066, 0.7181], ["O", 0.9657, 0.6761, 0.2364], ["Zr", 0.6789, 0.3118, 0.8388], ["Ga", 0.3725, 0.3174, 0.4246], ["Zr", 0.4905, 0.4433, 0.6624], ["Ga", 0.7531, 0.9469, 0.0655], ["O", 0.0549, 0.5318, 0.4235], ["O", 0.2266, 0.7418, 0.7701], ["Zr", 0.473, 0.0261, 0.4633], ["O", 0.5963, 0.9314, 0.3528], ["Ga", 0.5885, 0.6505, 0.8047], ["Ga", 0.3462, 0.1899, 0.2046], ["Zr", 0.0946, 0.7017, 0.3498], ["Ga", 0.4282, 0.0862, 0.9856], ["Ga", 0.1576, 0.0969, 0.6014], ["O", 0.9323, 0.3228, 0.5423], ["O", 0.4016, 0.4739, 0.064], ["O", 0.7523, 0.6584, 0.8024], ["O", 0.3262, 0.0447, 0.1295], ["Ga", 0.292, 0.9022, 0.1972], ["O", 0.0189, 0.0885, 0.5142], ["O", 0.1394, 0.8552, 0.1899], ["Zr", 0.7465, 0.037, 0.3216], ["Ga", 0.0333, 0.9511, 0.1112], ["O", 0.4421, 0.8709, 0.5575], ["O", 0.3944, 0.3446, 0.8302], ["O", 0.6382, 0.8415, 0.1127], ["Ga", 0.937, 0.2993, 0.7129], ["Ga", 0.3, 0.6565, 0.6534], ["O", 0.2346, 0.5747, 0.2848], ["Ga", 0.8033, 0.7618, 0.4269], ["O", 0.9588, 0.7241, 0.8116], ["O", 0.477, 0.6431, 0.6759], ["Ga", 0.8303, 0.0878, 0.829], ["O", 0.8147, 0.4884, 0.3645], ["O", 0.9571, 0.7413, 0.4698], ["O", 0.6012, 0.8196, 0.7685], ["O", 0.4303, 0.2288, 0.0671], ["Zr", 0.0685, 0.2902, 0.1321], ["Ga", 0.3392, 0.3475, 0.988], ["O", 0.2893, 0.0345, 0.5234], ["O", 0.627, 0.351, 0.0067], ["O", 0.1467, 0.0037, 0.735], ["O", 0.6022, 0.471, 0.5291], ["O", 0.8909, 0.3314, 0.1106], ["O", 0.0636, 0.1125, 0.0801], ["Ga", 0.6667, 0.1423, 0.6224], ["Ga", 0.1471, 0.4289, 0.3259], ["O", 0.8428, 0.9282, 0.4196], ["O", 0.9828, 0.1688, 0.8124], ["O", 0.7145, 0.7753, 0.571], ["O", 0.6412, 0.1149, 0.4657], ["O", 0.2509, 0.325, 0.2121], ["Ga", 0.9845, 0.9157, 0.504], ["O", 0.7126, 0.6934, 0.3146], ["Ga", 0.9163, 0.479, 0.4894], ["Ga", 0.5102, 0.8078, 0.0159], ["O", 0.5057, 0.0637, 0.6479], ["Ga", 0.956, 0.2117, 0.4222], ["O", 0.0536, 0.4637, 0.1769], ["Ga", 0.373, 0.5158, 0.2203], ["O", 0.5355, 0.6613, 0.9589], ["O", 0.2477, 0.7123, 0.5139], ["O", 0.2157, 0.3591, 0.4638], ["O", 0.1257, 0.8787, 0.4236], ["Zr", 0.7937, 0.8223, 0.7415], ["O", 0.5941, 0.4803, 0.8086], ["O", 0.7689, 0.1876, 0.9481], ["Zr", 0.5361, 0.7812, 0.2772], ["O", 0.6689, 0.4135, 0.2119], ["O", 0.4499, 0.4309, 0.3411], ["O", 0.9488, 0.894, 0.6661], ["O", 0.8639, 0.5652, 0.6143], ["Zr", 0.735, 0.2593, 0.1213], ["O", 0.6855, 0.0844, 0.1523], ["O", 0.4044, 0.7925, 0.1417], ["Ga", 0.1896, 0.3852, 0.6281], ["O", 0.304, 0.4957, 0.6585], ["O", 0.0828, 0.9363, 0.9476], ["Ga", 0.2809, 0.8673, 0.4855], ["O", 0.0507, 0.4261, 0.7158], ["O", 0.8098, 0.9381, 0.9082], ["O", 0.31, 0.1052, 0.8702], ["Zr", 0.0885, 0.8451, 0.7919], ["O", 0.5831, 0.2785, 0.6914], ["O", 0.5251, 0.6022, 0.2094], ["Zr", 0.3995, 0.1976, 0.7358], ["O", 0.1816, 0.2869, 0.979]]}, "run_times": ["r²SCAN and HSE06 on the channel's crystal in our DFT code (8 atoms): 8 s on 16 vCPUs (Intel Xeon).", "melt, quench and vibrations of the glass with PET-MAD, 6 runs (108 atoms): 845 to 2,530 s each on 4 vCPUs (AMD EPYC, Intel Xeon).", "r²SCAN relaxation of the glass in our DFT code, 6 runs (108 atoms): 100 to 278 s each on 16 vCPUs (AMD EPYC, Intel Xeon).", "levels of the glass in our DFT code, once with HSE06 and twice with dielectric-dependent PBE0, 6 runs (108 atoms): 224 to 487 s each on 16 vCPUs (AMD EPYC, Intel Xeon).", "melt and quench of the insulator on the channel with PET-MAD, 10 runs (288 atoms): 808 to 1,857 s each on 16 vCPUs (AMD EPYC, Intel Xeon).", "r²SCAN relaxation of the stack in our DFT code, 10 runs (384 atoms): 183 to 539 s each on 16 vCPUs (AMD EPYC, Intel Xeon)."]}